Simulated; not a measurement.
{"material": "amorphous Sn₆₁In₃₉ oxide", "family": "amorphous oxide semiconductors", "design": {"base": "In", "second": "Sn", "second_percent": 61, "third": null, "third_percent": 0, "fourth": null, "fourth_percent": 0}, "nominal_atomic_percent": {"In": 13.9, "O": 64.35, "Sn": 21.75}, "method": "One cell of this glass, which learned potentials quenched from the melt and DFT then relaxed. One cell's values scatter about the glass's. Springs kept the hot anions from pairing. So fast a quench leaves more disorder than a real glass has, and the composition may really crystallise or unmix. VASP then calculated the cells in r²SCAN+rVV10 at one k-point, without spin. A cell counts as relaxed if no force is over 0.15 eV/Å. A learned potential proposes how the ions follow a strain or a field, and directions in which it slides are pinned. That can leave one cell's modulus a fifth too high. The moduli are Voigt's averages, an upper bound. Neighbours are counted within 1.32 times the cation's usual distance to its three nearest anions, and their means are over the cations. The mean bond length averages each kind of bond's median. The formation energy is from the elements' crystals and molecules, whose runs had their own cutoff and k-meshes, with no correction. The electrons' responses are plain r²SCAN's. ε∞ is from our DFT code, by perturbation theory on a 3×3×3 mesh, with the cells as VASP had relaxed them. The ions' part of κ is VASP's, with Born charges from a finite field at one k-point. The spectrum is VASP's, of independent electrons on a 3×3×3 mesh, with the empty bands raised by HSE06's shift. Tauc's line is fitted where α is 30,000 to 200,000 per cm, and no gap is given where it ends well below the cells' lowest transitions. The index is at 633 nm, from our DFT code's ε∞, with that spectrum's dispersion.", "check_against_measurements": {"summary": "Against measurements on dense films and bulk glasses of oxides and oxynitrides, this method's mean error, and its root-mean-square error in a change, were: density 1% low and 5% (45 cases); Young's modulus 18% low and 21% (29 cases); index 1% high and 3% (34 cases); dielectric constant κ 3% low and 37% (76 cases); Tauc gap 13% low and 23% (31 cases, and 1 with no value). Over amorphous materials of all sorts, they were 1% high and 2% for 50 bond lengths, and 1% high and 13% for 53 coordination numbers. No formation energy or thermal conductivity was compared. Those cases had ε∞ from VASP's finite field at one k-point, so the index and κ with our DFT code's ε∞ haven't been compared with measurements.", "properties": {"density": {"bar": "met", "least_change_taken_as_resolved": "12%"}, "Young's modulus": {"bar": "missed, with an error in a change of 21% (23% among films), against a bar of 11% and 64% for predicting no change", "least_change_taken_as_resolved": "26%"}, "refractive index": {"bar": "missed, with an error in a change of 4.1% among films, against a bar of 3.5% and 19% for predicting no change", "least_change_taken_as_resolved": "7%"}, "dielectric constant κ": {"bar": "missed, with an error in a change of 37% (45% among films), against a bar of 15% and 90% for predicting no change", "least_change_taken_as_resolved": "57%"}, "mean bond length": {"bar": "missed, with an error in a change of 2.7% among films, against a bar of 2% and 22% for predicting no change", "least_change_taken_as_resolved": "4%"}, "mean coordination number": {"bar": "missed, with an error in a change of 13% (15% among films), against a bar of 10% and 69% for predicting no change", "least_change_taken_as_resolved": "17%"}}}, "atoms_in_the_cell": {"In": 14, "O": 65, "Sn": 22}, "density_g_per_cm3": 6.736, "youngs_modulus_gpa": 123.268, "mean_coordination": 5.722, "mean_bond_length_angstrom": 2.102, "formation_energy_ev_per_atom": -1.763, "static_dielectric_constant": 16.26, "refractive_index": 2.169, "bulk_modulus_gpa": 111.15, "shear_modulus_gpa": 46.864, "electronic_dielectric_constant": 4.427, "hse06_gap_between_levels_at_gamma_ev": 2.011, "failures": [], "structure_from_the_learned_potential": {"cubic_cell_side_angstrom": 10.93, "positions_angstrom": {"In": [[7.953, 10.708, 10.76], [7.733, 8.399, 8.519], [6.882, 7.956, 5.293], [7.574, 5.199, 7.463], [0.471, 0.57, 0.2], [0.197, 6.212, 3.753], [7.7, 0.144, 5.862], [1.698, 8.972, 8.939], [3.262, 0.214, 1.909], [8.285, 7.156, 1.731], [1.229, 0.78, 4.673], [2.896, 5.959, 9.908], [9.763, 9.591, 3.054], [6.262, 2.226, 8.028]], "O": [[1.746, 6.967, 5.153], [4.513, 4.53, 9.864], [1.572, 10.002, 1.146], [1.356, 2.404, 0.108], [6.061, 9.832, 4.611], [8.598, 3.764, 5.947], [8.951, 6.648, 8.209], [2.574, 7.839, 10.631], [10.309, 1.977, 4.366], [3.675, 0.942, 10.908], [9.145, 5.577, 2.998], [5.038, 6.645, 5.869], [7.53, 2.816, 3.525], [5.988, 4.875, 3.778], [10.007, 4.23, 10.171], [3.812, 9.5, 8.698], [5.792, 0.875, 6.438], [10.92, 5.242, 5.785], [6.233, 0.986, 9.703], [6.195, 8.9, 7.13], [10.626, 10.896, 6.429], [5.301, 6.484, 0.861], [7.344, 3.863, 9.213], [4.304, 8.156, 3.219], [3.209, 10.444, 3.924], [10.025, 8.23, 1.617], [0.136, 6.073, 0.695], [1.991, 1.631, 2.841], [0.812, 10.899, 9.153], [7.778, 6.183, 5.643], [5.961, 3.95, 6.833], [9.72, 3.12, 1.552], [2.913, 4.597, 6.8], [8.318, 1.419, 7.392], [5.349, 0.716, 2.703], [0.739, 9.69, 4.363], [6.545, 9.235, 10.056], [9.454, 1.41, 10.112], [0.618, 8.066, 7.311], [2.393, 4.593, 0.401], [2.717, 0.763, 6.288], [7.714, 9.496, 1.657], [4.639, 9.69, 1.051], [3.613, 2.353, 8.627], [3.503, 5.329, 3.756], [7.629, 1.516, 1.171], [10.917, 8.144, 10.009], [8.116, 6.352, 10.786], [10.103, 0.303, 1.798], [8.474, 0.058, 3.95], [8.472, 9.13, 6.342], [0.343, 2.445, 7.551], [1.545, 2.916, 5.25], [8.984, 9.994, 9.056], [4.165, 3.129, 1.733], [1.601, 7.483, 2.703], [9.812, 7.874, 4.388], [0.939, 5.574, 8.793], [6.855, 3.967, 0.872], [6.129, 6.588, 8.65], [1.005, 4.378, 2.856], [3.557, 8.978, 6.021], [4.136, 2.898, 4.75], [2.954, 7.011, 8.073], [6.737, 7.536, 3.131]], "Sn": [[5.935, 9.584, 2.58], [4.904, 10.412, 10.089], [10.032, 0.657, 8.235], [4.378, 10.765, 5.57], [2.422, 2.591, 7.093], [7.922, 4.72, 4.289], [2.567, 8.497, 4.201], [10.151, 6.254, 9.775], [2.727, 3.426, 3.384], [1.442, 6.137, 6.935], [0.47, 4.09, 0.887], [8.482, 3.086, 10.816], [4.609, 4.699, 5.533], [10.52, 3.285, 5.866], [3.363, 2.917, 10.616], [6.039, 2.515, 2.151], [6.263, 5.426, 10.39], [4.594, 7.864, 7.479], [4.963, 6.337, 2.762], [9.071, 1.67, 2.82], [0.973, 8.033, 0.897], [10.445, 8.948, 5.962]]}}, "structure_relaxed_by_dft": {"cubic_cell_side_angstrom": 10.904, "positions_angstrom": {"In": [[7.938, 10.684, 10.749], [7.722, 8.377, 8.499], [6.868, 7.936, 5.25], [7.561, 5.179, 7.444], [0.472, 0.587, 0.211], [0.213, 6.175, 3.765], [7.677, 0.155, 5.861], [1.707, 8.975, 8.911], [3.253, 0.211, 1.905], [8.32, 7.111, 1.733], [1.215, 0.773, 4.66], [3.008, 5.996, 9.97], [9.729, 9.58, 3.056], [6.214, 2.234, 8.024]], "O": [[1.77, 6.926, 5.154], [4.53, 4.468, 9.806], [1.559, 9.989, 1.158], [1.348, 2.419, 0.072], [6.044, 9.802, 4.593], [8.576, 3.756, 5.952], [8.936, 6.629, 8.173], [2.584, 7.877, 10.618], [10.279, 1.988, 4.355], [3.666, 0.94, 10.878], [9.14, 5.536, 3.0], [5.028, 6.627, 5.834], [7.499, 2.795, 3.552], [5.971, 4.849, 3.719], [9.974, 4.223, 10.134], [3.818, 9.498, 8.65], [5.767, 0.874, 6.443], [10.903, 5.228, 5.804], [6.225, 0.99, 9.695], [6.19, 8.88, 7.103], [10.619, 10.873, 6.418], [5.091, 6.394, 0.781], [7.321, 3.85, 9.198], [4.292, 8.13, 3.207], [3.204, 10.421, 3.92], [9.999, 8.256, 1.586], [0.101, 6.074, 0.712], [1.962, 1.62, 2.82], [0.821, 10.892, 9.135], [7.752, 6.168, 5.62], [5.95, 3.94, 6.799], [9.703, 3.118, 1.548], [2.916, 4.574, 6.783], [8.298, 1.43, 7.386], [5.333, 0.722, 2.689], [0.738, 9.653, 4.354], [6.535, 9.205, 10.037], [9.432, 1.413, 10.098], [0.638, 8.047, 7.291], [2.395, 4.599, 0.406], [2.697, 0.75, 6.285], [7.705, 9.499, 1.671], [4.625, 9.652, 1.041], [3.617, 2.321, 8.6], [3.484, 5.312, 3.735], [7.591, 1.531, 1.176], [10.904, 8.123, 9.966], [8.077, 6.355, 10.753], [10.08, 0.312, 1.803], [8.446, 0.068, 3.952], [8.456, 9.111, 6.321], [0.337, 2.446, 7.556], [1.543, 2.911, 5.239], [8.968, 9.975, 9.036], [4.144, 3.125, 1.719], [1.592, 7.458, 2.697], [9.786, 7.84, 4.372], [0.963, 5.555, 8.802], [6.847, 3.994, 0.902], [6.1, 6.571, 8.624], [0.993, 4.36, 2.848], [3.542, 8.942, 6.015], [4.145, 2.871, 4.707], [2.978, 6.97, 8.087], [6.711, 7.482, 3.061]], "Sn": [[5.919, 9.576, 2.565], [4.896, 10.388, 10.063], [10.009, 0.666, 8.224], [4.357, 10.731, 5.575], [2.408, 2.576, 7.085], [7.896, 4.697, 4.282], [2.56, 8.467, 4.191], [10.146, 6.238, 9.731], [2.711, 3.409, 3.367], [1.464, 6.114, 6.948], [0.47, 4.096, 0.874], [8.456, 3.082, 10.799], [4.592, 4.679, 5.506], [10.495, 3.277, 5.866], [3.352, 2.911, 10.58], [6.012, 2.537, 2.176], [6.25, 5.408, 10.361], [4.599, 7.831, 7.457], [4.933, 6.317, 2.723], [9.043, 1.674, 2.814], [0.969, 8.029, 0.893], [10.423, 8.921, 5.949]]}}, "run_times": ["melt and quench on the learned potential PET-MAD-S 1.6 (101 atoms): 7,443 s on 16 vCPUs (AMD EPYC).", "melt and quench on the learned potential PET-MAD-S 1.6 (101 atoms): 8,531 s on 4 vCPUs (AMD EPYC).", "r²SCAN response to a field in our DFT code, 4 runs (101 atoms): 29 to 32 s each on one H100."]}